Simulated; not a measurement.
{"formula": "SrMgCr2O8", "space_group": "P-3m1", "property": "electric field gradients and quadrupole couplings", "method": {"name": "r²SCAN", "program": "dft", "known_error": "In our tests on 74 crystals, 83 quadrupole couplings of various elements lay typically 10% from the measured ones, and within 25% four times in five, though small ones can be far off."}, "notes": ["The gradients are for atoms at rest. Vzz is the tensor's principal value of largest size. A coupling is the size of eQVzz/h, for the isotope's tabulated quadrupole moment Q (Stone, IAEA, INDC(NDS)-0833, 2021). A site's number counts its element's sites in the structure's order.", "The remaining notes are on the crystal's structure and ground state.", "In a chromate or an alkali metal's vanadate, the gap in r²SCAN can be too wide, as four were by 15 to 23% in our tests."], "values": {"sites": {"Sr": {"Vzz_1e21_V_per_m2": -11.1, "asymmetry": 0.0, "isotope": "87Sr", "quadrupole_coupling_size_MHz": 81.8, "highest_NQR_line_MHz": 13.6}, "Mg": {"Vzz_1e21_V_per_m2": -0.65, "asymmetry": 0.0, "Vzz_axis": "along c", "isotope": "25Mg", "quadrupole_coupling_size_MHz": 3.15, "highest_NQR_line_MHz": 0.944}, "Cr": {"Vzz_1e21_V_per_m2": 1.64, "asymmetry": 0.0, "isotope": "53Cr", "quadrupole_coupling_size_MHz": 5.94, "highest_NQR_line_MHz": 2.97}, "O1": {"Vzz_1e21_V_per_m2": 2.61, "asymmetry": 0.0, "isotope": "17O", "quadrupole_coupling_size_MHz": 1.61, "highest_NQR_line_MHz": 0.484}, "O2": {"Vzz_1e21_V_per_m2": 3.8, "asymmetry": 0.09, "isotope": "17O", "quadrupole_coupling_size_MHz": 2.35, "highest_NQR_line_MHz": 0.705}}}, "structure": {"cell": {"a": 5.418, "c": 6.842}, "sites": [["Sr", "1a", 0, 0, 0], ["Mg", "1b", 0, 0, 0.5], ["Cr", "2d", "1/3", "2/3", 0.2312], ["O", "2d", "1/3", "2/3", 0.9947], ["O", "6i", 0.1671, 0.8329, 0.3063]], "relaxed_in": "r²SCAN", "starting_structure": "a calculated one from the Alexandria database"}, "ground_state": {"method": "r²SCAN", "program": "dft", "energy_above_hull_meV_per_atom": 22, "magnetic_order": "none"}, "run_times": {"this_property": ["r²SCAN single point with electric field gradients (12 atoms, 288 k-points): 10 s on 4 vCPUs (AMD EPYC)."]}}